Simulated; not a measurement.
{"title": "Ga(C₂H₅)₃(g) → Ga(C₂H₅)₂* + C₂H₅*, at two bonded surface atoms (bare In and bare N) on InN(11-20)", "sort": "dissociative adsorption", "process": "epitaxy on InN from the vapour, or its doping, pretreatment or contamination", "equation": "Ga(C₂H₅)₃(g) → Ga(C₂H₅)₂* + C₂H₅*", "surface": "InN(11-20): the unreconstructed a-plane. It is clean. The site is two bonded surface atoms (In and N), which are bare. In the equation, * marks a group on the surface.", "molecules": ["triethylgallium"], "series": [{"series": "dissociative adsorption, as the crystal changes (reaction: Ga(C₂H₅)₃(g) → Ga(C₂H₅)₂* + C₂H₅*; face: (11-20); cover of the other sites: none; site: two bonded surface atoms)", "what_changes": "the crystal", "here": "InN, at two bonded surface atoms (bare In and bare N)"}, {"series": "dissociative adsorption, as the reaction changes (crystal: InN; face: (11-20); cover of the other sites: none; at two bonded surface atoms (bare In and bare N))", "what_changes": "the reaction", "here": "Ga(C₂H₅)₃(g) → Ga(C₂H₅)₂* + C₂H₅*"}, {"series": "dissociative adsorption, as the face changes (reaction: Ga(C₂H₅)₃(g) → Ga(C₂H₅)₂* + C₂H₅*; crystal: InN; cover of the other sites: none)", "what_changes": "the face", "here": "(11-20), at two bonded surface atoms (bare In and bare N)"}], "method": {"slab": "The slab has 5 atomic layers, and was built at the bulk's r²SCAN+rVV10 lattice constants. Its lowest layer is held, as is the underside's ending of H. The top's reconstruction and cover were chosen, and weren't tested against others. For this record DFT relaxed all but the 32 held atoms of the slab's 96 (In₄₀N₄₀H₁₆), in a periodic cell of 12.25 by 11.41 Å at 90° (1.40 nm²) that is 25 Å high.", "dft": "Plane-wave PAW DFT in our DFT code, with a cutoff of 510 eV (around which the plane waves fade out), a 2×2 mesh of k-points shifted from Γ by 0.5 and 0.5 of a step, Gaussian smearing of 0.02 eV and a dipole correction. Each gas is one molecule in a box, at the same cutoff. Structures were converged on r²SCAN+rVV10's own forces, to 0.03 eV/Å unless a doubt says otherwise, by our optimiser, in which a learned potential only chooses the next point. Each energy is then a single point with a search for lower electronic states, magnetic ones included. The values in HSE06-D3(BJ), rev-vdW-DF2, RPBE and ωB97M-V are such single points on r²SCAN+rVV10's structures, and not those methods' own minima or saddles. RPBE has no dispersion term, so can put a state that dispersion binds, as it does a large adsorbed molecule, far too high.", "search": "Paths were searched with the potential PET-MAD (PET-MAD-S 1.6, learned from r²SCAN without spin), with D3(BJ) added. From 2 choices of reacting atoms it relaxed 132 poses with the bonds half made, tried to climb from 17 of them to saddles, and drove the bonds from 10 other starts, and found 18 paths, repeats included. The choices were of these sorts: Ga(C₂H₅)₂ goes to the In atom and C₂H₅ to the N atom; Ga(C₂H₅)₂ goes to the N atom and C₂H₅ to the In atom. One of the lowest paths was then tried in DFT. Each saddle has a negative curvature in DFT, and was followed down on both sides. A lower path, or another reaction altogether, may exist. Any barrier between the gas and the path's start wasn't searched for in DFT.", "zero_point_terms": "They are harmonic, from the vibrations of 20 atoms at and around the reacting bonds, with all the others held. Each is for r²SCAN+rVV10's own states, and needn't suit a method whose value is between others. None is given for a value whose free molecule isn't wholly among those atoms.", "warnings": "The optimiser's points go through the program's interface for dynamics, which can warn of a trajectory's energy whenever the search jumps to an unrelated structure. A real change of electronic state at a given structure shows against its single point, and is then listed as a doubt."}, "known_errors": ["This sort of step missed our check against measurements. Against 3 measured activation energies of hydrides' and HCl's sticking on Si(001) and Ge(001), with zero-point terms added and the lowest of our mechanisms for each, r²SCAN+rVV10 was off by 0.33 eV on average (98% of their mean size), and too low in each. On the same structures the error was 0.26 eV (77%) in HSE06-D3(BJ), 0.21 eV (62%) in rev-vdW-DF2, 0.19 eV (57%) in RPBE. An apparent activation energy of sticking is only a rough measure of the saddle's energy from the gas.", "In 94 random steps of this kind, a second search with two to four times the tries found a path more than 0.1 eV lower, or one with no barrier, in 6, where barriers averaged 1.0 eV. Six slower ones hadn't ended, and neither search can find a mechanism that wasn't among its routes.", "On our structures, mostly of non-metals, VASP's single points repeated 133 of r²SCAN+rVV10's barriers to 0.008 eV on average (1% of their mean size), and 159 reaction energies to 0.012 eV (1%). A finer k-mesh moved such values by under 0.01 eV on average (under 1%), and by 0.17 eV at most.", "Energies are electronic ones, extrapolated to no smearing, with no zero-point, thermal or entropy terms and no spin–orbit coupling. They hold for this slab and coverage, and the slab's size wasn't varied for this case."], "reacting_bonds": {"site_and_mechanism": "Ga(C₂H₅)₂ goes to the N atom and C₂H₅ to the In atom", "bonds_to_form": ["Ga97–N7", "C98–In10"], "bonds_to_break": ["Ga97–C98"]}, "outcome": "One saddle was found on the path.", "values": [{"quantity": "barrier", "definition": "The energy of the saddle less that of the adsorbed complex. The path itself starts 0.24 eV above the latter, and no barrier between those two was calculated.", "eV": {"r²SCAN+rVV10": 0.31, "HSE06-D3(BJ)": 0.27, "rev-vdW-DF2": 0.26, "RPBE": 0.15, "ωB97M-V": 0.27}, "agreement": "The slab's 4 methods with dispersion span 0.05 eV, or 16% of r²SCAN+rVV10's value.", "zero_point_term_to_add_eV": {"r²SCAN+rVV10": -0.02}}, {"quantity": "saddle's energy from the gas", "definition": "The energy of the saddle less that of the reactants apart. It's negative where the saddle lies below the gas's level.", "eV": {"r²SCAN+rVV10": -2.1, "HSE06-D3(BJ)": -2.26, "rev-vdW-DF2": -1.61, "RPBE": -0.19, "ωB97M-V": -2.2}, "agreement": "The slab's 4 methods with dispersion agree on the sign, and span 0.65 eV, or 31% of r²SCAN+rVV10's value. RPBE, without dispersion, has the same sign as r²SCAN+rVV10."}, {"quantity": "reverse barrier", "definition": "The energy of the saddle less that of the path's end.", "eV": {"r²SCAN+rVV10": 0.4, "HSE06-D3(BJ)": 0.39, "rev-vdW-DF2": 0.45, "RPBE": 0.38, "ωB97M-V": 0.43}, "agreement": "The slab's 4 methods with dispersion span 0.06 eV, or 15% of r²SCAN+rVV10's value.", "zero_point_term_to_add_eV": {"r²SCAN+rVV10": -0.02}}, {"quantity": "adsorption energy", "definition": "The energy of the adsorbed complex less that of the reactants apart. It's negative where the gas binds, before it reacts. Only places near the reacting sites were searched.", "eV": {"r²SCAN+rVV10": -2.41, "HSE06-D3(BJ)": -2.53, "rev-vdW-DF2": -1.88, "RPBE": -0.34, "ωB97M-V": -2.47}, "agreement": "The slab's 4 methods with dispersion agree on the sign, and span 0.65 eV, or 27% of r²SCAN+rVV10's value. RPBE, without dispersion, has the same sign as r²SCAN+rVV10."}, {"quantity": "reaction energy", "definition": "The energy of the path's end less that of the reactants apart. It's negative where the step releases energy. The product is the minimum in which this path ends, and may not be the lowest.", "eV": {"r²SCAN+rVV10": -2.5, "HSE06-D3(BJ)": -2.65, "rev-vdW-DF2": -2.06, "RPBE": -0.57, "ωB97M-V": -2.63}, "agreement": "The slab's 4 methods with dispersion agree on the sign, and span 0.59 eV, or 24% of r²SCAN+rVV10's value. RPBE, without dispersion, has the same sign as r²SCAN+rVV10."}, {"quantity": "reaction energy to the lowest product found", "definition": "The same equation's energy, to the lowest product of a separate search over sites and conformers, which a learned potential proposed and DFT relaxed. No path to that product was calculated. This case's series take this value. Its route or site, before it relaxed: Ga(C₂H₅)₂ goes to the N atom and C₂H₅ to the In atom. In it N7 is bonded to Ga97, In5, In25 and In10; In10 is bonded to N12, C98, N24 and N7; Ga97 is bonded to N7, C112 and C105; C98 is bonded to H103, H104, C99 and In10.", "eV": {"r²SCAN+rVV10": -2.64, "HSE06-D3(BJ)": -2.8, "rev-vdW-DF2": -2.2, "RPBE": -0.65, "ωB97M-V": -2.79}, "agreement": "The slab's 4 methods with dispersion agree on the sign, and span 0.60 eV, or 23% of r²SCAN+rVV10's value. RPBE, without dispersion, has the same sign as r²SCAN+rVV10."}], "rate_constants": {"about": "log₁₀ of rates in s⁻¹ over one saddle at one site, by harmonic transition-state theory. Each takes its method's energies, and r²SCAN+rVV10's quantum vibrations of the atoms that the zero-point terms cover, with those under 50 cm⁻¹ raised to that. The spread is that of the methods with dispersion. It isn't the whole error, since tunnelling, other paths, anharmonic motion and the other atoms' entropy are left out. None is given where a barrier is too low for the theory, or from a molecule that the method binds by under 3kT. They haven't been checked against measurements, and aren't rates of growth or etching.", "tables": [{"of": "From the adsorbed complex over the saddle. The molecule can desorb instead, so this doesn't rank gases by how readily they react.", "rates": [{"celsius": 400, "log10_per_second": {"r²SCAN+rVV10": 10.6, "HSE06-D3(BJ)": 10.9, "rev-vdW-DF2": 10.9, "RPBE": 11.8, "ωB97M-V": 10.9}, "spread_in_decades": 0.3}, {"celsius": 550, "log10_per_second": {"r²SCAN+rVV10": 11.0, "HSE06-D3(BJ)": 11.2, "rev-vdW-DF2": 11.3, "RPBE": 12.0, "ωB97M-V": 11.3}, "spread_in_decades": 0.3}, {"celsius": 700, "log10_per_second": {"r²SCAN+rVV10": 11.3, "HSE06-D3(BJ)": 11.5, "rev-vdW-DF2": 11.5, "RPBE": 12.1, "ωB97M-V": 11.5}, "spread_in_decades": 0.2}]}, {"of": "Backwards from the path's end over the saddle.", "rates": [{"celsius": 400, "log10_per_second": {"r²SCAN+rVV10": 9.6, "HSE06-D3(BJ)": 9.6, "rev-vdW-DF2": 9.2, "RPBE": 9.7, "ωB97M-V": 9.3}, "spread_in_decades": 0.4}, {"celsius": 550, "log10_per_second": {"r²SCAN+rVV10": 10.1, "HSE06-D3(BJ)": 10.1, "rev-vdW-DF2": 9.8, "RPBE": 10.2, "ωB97M-V": 9.9}, "spread_in_decades": 0.3}, {"celsius": 700, "log10_per_second": {"r²SCAN+rVV10": 10.5, "HSE06-D3(BJ)": 10.5, "rev-vdW-DF2": 10.2, "RPBE": 10.5, "ωB97M-V": 10.3}, "spread_in_decades": 0.3}]}]}, "states": {"about": "All of these are r²SCAN+rVV10's, unless a key names another method. An atom's number is its place in the cell, and a bonded neighbour is any atom within about 1.3 times the sum of the covalent radii, which at a saddle can be a mere contact. Energies count from the surface before the step, with any arriving gas far away. An imaginary wavenumber is from DFT's curvature along a direction that the optimiser's model gave, so its size is a lower limit. A slab's gap and edges are those of the whole thin slab at its k-points, surface states and underside included, so they aren't the material's own. Those points omit Γ, so they can overstate even the slab's gap, and serve only to compare states. Where a molecule has no bound empty level, its LUMO is a state of its box. The dipole is the whole cell's, and is positive where its positive end is on top.", "in_order": [{"state": "the surface before the step", "is": "a minimum", "bonded_neighbours_Å": {"N7": "In5 2.06, In10 2.08, In25 2.14", "In10": "N12 2.06, N7 2.08, N24 2.14"}, "bader_charges_e": {"N7": -1.43, "In10": 1.43}, "gap_eV": {"r²SCAN+rVV10": 1.49, "HSE06-D3(BJ)": 2.12}, "band_edges_from_the_vacuum_eV": {"r²SCAN+rVV10": {"highest_filled": -5.57, "lowest_empty": -4.07}, "HSE06-D3(BJ)": {"highest_filled": -5.9, "lowest_empty": -3.78}}, "dipole_e_Å": 0.39}, {"state": "the arriving gas", "is": "a molecule of GaC₆H₁₅", "lengths_Å": {"Ga97–C98": 1.97}, "bonded_neighbours_Å": {"Ga97": "C105 1.97, C98 1.97, C112 1.97", "C98": "H103 1.09, H104 1.10, C99 1.53, Ga97 1.97"}, "bader_charges_e": {"Ga97": 1.27, "C98": -0.36}, "homo_lumo_gap_eV": {"r²SCAN+rVV10": 4.66, "HSE06-D3(BJ)": 5.38}}, {"state": "the adsorbed complex", "is": "a minimum off the path, the lowest that was found with the gas whole, which may lie at another site", "energy_eV": -2.41, "lengths_Å": {"Ga97–C98": 2.02, "Ga97–N7": 2.02, "H118–In13": 2.26}, "bonded_neighbours_Å": {"N7": "Ga97 2.02, In5 2.10, In10 2.13, In25 2.17", "In13": "N15 2.08, N12 2.09, N27 2.16, C112 2.72", "Ga97": "C105 2.00, C98 2.02, C112 2.02, N7 2.02", "C98": "H104 1.10, H103 1.11, C99 1.53, Ga97 2.02", "H118": "C112 1.11"}, "bader_charges_e": {"N7": -1.52, "In13": 1.5, "Ga97": 1.36, "C98": -0.38, "H118": -0.07, "sum over the atoms from the gas": -0.04}, "gap_eV": {"r²SCAN+rVV10": 1.48, "HSE06-D3(BJ)": 2.13}, "dipole_e_Å": 0.5, "other_bonds_since_the_reactants": "In13–C112 formed"}, {"state": "the path's start", "is": "a minimum", "energy_eV": -2.17, "lengths_Å": {"Ga97–N7": 2.03, "C98–In10": 2.88, "Ga97–C98": 2.04}, "other_bonds_since_the_reactants": "In13–C105 formed"}, {"state": "the saddle", "is": "a saddle", "energy_eV": -2.1, "lengths_Å": {"Ga97–N7": 1.97, "C98–In10": 2.39, "Ga97–C98": 2.29}, "angles_deg": {"C98–Ga97–N7": 99, "Ga97–C98–In10": 74}, "imaginary_wavenumber_per_cm": 43, "bonded_neighbours_Å": {"N7": "Ga97 1.97, In5 2.09, In25 2.13, In10 2.20", "In10": "N12 2.08, N24 2.15, N7 2.20, C98 2.39", "Ga97": "N7 1.97, C112 1.98, C105 2.00, C98 2.29", "C98": "H103 1.10, H104 1.11, C99 1.53, Ga97 2.29, In10 2.39"}, "bader_charges_e": {"N7": -1.57, "In10": 1.51, "Ga97": 1.37, "C98": -0.47, "sum over the atoms from the gas": 0.03}, "gap_eV": {"r²SCAN+rVV10": 1.45, "HSE06-D3(BJ)": 2.11}, "dipole_e_Å": 0.57}, {"state": "the path's end", "is": "a minimum", "energy_eV": -2.5, "lengths_Å": {"Ga97–N7": 1.88, "C98–In10": 2.18, "Ga97–C98": 3.82}, "bonded_neighbours_Å": {"N7": "Ga97 1.88, In5 2.11, In25 2.18, In10 2.31", "In10": "N12 2.10, N24 2.20, N7 2.31, C98 2.18", "Ga97": "N7 1.88, C112 1.97, C105 1.98", "C98": "H103 1.09, H104 1.09, C99 1.52, In10 2.18"}, "bader_charges_e": {"N7": -1.56, "In10": 1.44, "Ga97": 1.35, "C98": -0.29, "sum over the atoms from the gas": 0.16}, "gap_eV": {"r²SCAN+rVV10": 1.27, "HSE06-D3(BJ)": 1.92}, "dipole_e_Å": 0.74}]}, "structures": {"about": "Positions in Å of the reacting groups and the atoms that hold them, with the vacuum along +z. The slab is periodic in its plane, so two bonded atoms may be printed a cell apart. The minima and saddles are r²SCAN+rVV10's.", "the path's start": "In5 5.29 2.97 14.32; N7 5.08 5.04 14.52; In10 7.04 5.89 14.37; N12 7.17 7.93 14.52; In13 5.24 8.74 14.40; N24 8.16 5.04 12.77; In25 4.04 5.76 12.78; Ga97 4.86 5.49 16.49; C98 6.77 5.27 17.17; C99 7.31 6.47 17.94; H100 8.29 6.28 18.39; H101 7.42 7.34 17.28; H102 6.63 6.76 18.74; H103 6.75 4.38 17.81; H104 7.54 4.94 16.42; C105 4.27 7.43 16.58; C106 3.51 7.90 17.82; H107 3.27 8.97 17.79; H108 2.56 7.37 17.92; H109 4.09 7.72 18.72; H110 5.22 8.00 16.53; H111 3.63 7.62 15.69; C112 3.48 4.30 17.29; C113 2.08 4.56 16.73; H114 1.27 4.05 17.28; H115 1.84 5.63 16.75; H116 2.01 4.16 15.71; H117 3.72 3.23 17.17; H118 3.48 4.48 18.37", "the saddle": "In5 5.30 2.95 14.29; N7 5.09 5.03 14.48; In10 7.13 5.85 14.51; N12 7.19 7.93 14.50; In13 5.29 8.73 14.36; N24 8.16 5.05 12.80; In25 4.05 5.77 12.77; Ga97 5.08 5.44 16.40; C98 7.33 5.26 16.82; C99 7.66 6.39 17.79; H100 8.51 6.16 18.42; H101 7.88 7.32 17.24; H102 6.81 6.61 18.45; H103 7.04 4.33 17.33; H104 8.27 4.91 16.35; C105 4.52 7.33 16.73; C106 3.80 7.62 18.05; H107 3.51 8.68 18.13; H108 2.89 7.03 18.14; H109 4.44 7.38 18.90; H110 5.42 7.96 16.67; H111 3.83 7.58 15.90; C112 4.19 4.00 17.43; C113 2.70 3.98 17.08; H114 2.14 3.22 17.63; H115 2.22 4.94 17.30; H116 2.52 3.75 16.02; H117 4.64 3.02 17.21; H118 4.33 4.16 18.50", "the path's end": "In5 5.31 2.97 14.30; N7 5.09 5.05 14.57; In10 7.27 5.80 14.69; N12 7.17 7.89 14.49; In13 5.30 8.73 14.33; N24 8.12 5.06 12.80; In25 4.09 5.77 12.77; Ga97 4.22 5.49 16.18; C98 7.98 4.96 16.58; C99 6.86 4.73 17.58; H100 7.21 4.39 18.56; H101 6.28 5.65 17.77; H102 6.16 3.96 17.23; H103 8.48 4.01 16.34; H104 8.73 5.65 16.97; C105 4.13 7.42 16.63; C106 3.49 7.76 17.98; H107 3.52 8.83 18.18; H108 2.45 7.45 18.01; H109 4.01 7.26 18.80; H110 5.16 7.80 16.60; H111 3.53 7.89 15.84; C112 3.24 4.19 17.28; C113 1.73 4.39 17.11; H114 1.15 3.85 17.86; H115 1.44 5.44 17.19; H116 1.41 3.99 16.14; H117 3.50 3.15 17.04; H118 3.54 4.35 18.32"}, "run_times": ["relaxations with the learned potential PET-MAD and D3(BJ) (96 atoms): 22 s on 8 vCPUs (Intel Xeon).", "search for the step's paths with the learned potential PET-MAD and D3(BJ) (118 atoms): 3,732 s on 16 vCPUs (AMD EPYC).", "r²SCAN+rVV10 relaxation in our DFT code, with the learned potential PET-MAD choosing the steps, 7 runs (96 to 118 atoms): 63 to 226 s each on 16 vCPUs (AMD EPYC, Intel Xeon).", "r²SCAN+rVV10 single point in our DFT code, with a search for lower electronic states, 10 runs (96 to 118 atoms): 117 to 351 s each on 16 vCPUs (AMD EPYC, Intel Xeon).", "r²SCAN+rVV10 relaxation of a molecule in our DFT code, with the learned potential PET-MAD choosing the steps (22 atoms): 70 s on 8 vCPUs (AMD EPYC).", "r²SCAN+rVV10 single point of a molecule in our DFT code, with a search for lower electronic states (22 atoms): 33 s on 8 vCPUs (AMD EPYC).", "r²SCAN+rVV10 search for saddles and their ends in our DFT code, with the learned potential PET-MAD choosing the steps (118 atoms): 928 s on 16 vCPUs (AMD EPYC).", "search for the lowest product with the learned potential PET-MAD and D3(BJ) (118 atoms): 304 s on 16 vCPUs (Intel Xeon).", "rev-vdW-DF2 single point in our DFT code, with a search for lower electronic states, 2 runs (96 to 118 atoms): 167 to 205 s each on 16 vCPUs (Intel Xeon).", "RPBE single point in our DFT code, with a search for lower electronic states, 2 runs (96 to 118 atoms): 72 to 121 s each on 16 vCPUs (AMD EPYC, Intel Xeon).", "HSE06-D3(BJ) single point in our DFT code, with a search for lower electronic states (118 atoms): 24 s on one H100.", "ωB97M-V single point in our DFT code, with a search for lower electronic states (118 atoms): 62 s on one H100.", "rev-vdW-DF2 single point of a molecule in our DFT code, with a search for lower electronic states (22 atoms): 21 s on 8 vCPUs (AMD EPYC).", "RPBE single point of a molecule in our DFT code, with a search for lower electronic states (22 atoms): 14 s on 8 vCPUs (AMD EPYC).", "HSE06-D3(BJ) single point of a molecule in our DFT code, with a search for lower electronic states (22 atoms): 16 s on one H200.", "ωB97M-V single point of a molecule in our DFT code, with a search for lower electronic states (22 atoms): 17 s on one H200.", "HSE06-D3(BJ) single point in our DFT code, with a search for lower electronic states (96 atoms): 626 s on 16 vCPUs (AMD EPYC).", "ωB97M-V single point in our DFT code, with a search for lower electronic states (96 atoms): 2,479 s on 16 vCPUs (AMD EPYC).", "rev-vdW-DF2 single points on 3 structures in our DFT code, with a search for lower electronic states (118 atoms): 1,019 s on 16 vCPUs (Intel Xeon).", "RPBE single points on 3 structures in our DFT code, with a search for lower electronic states (118 atoms): 480 s on 16 vCPUs (Intel Xeon).", "HSE06-D3(BJ) single points on 3 structures in our DFT code, with a search for lower electronic states (118 atoms): 76 s on one H100.", "ωB97M-V single points on 3 structures in our DFT code, with a search for lower electronic states (118 atoms): 197 s on one H100.", "r²SCAN+rVV10 force constants by finite differences in our DFT code, 4 runs (96 to 118 atoms): 477 to 5,102 s each on 16 vCPUs (AMD EPYC, Intel Xeon).", "r²SCAN+rVV10 force constants by finite differences in our DFT code (22 atoms): 732 s on 8 vCPUs (AMD EPYC)."]}